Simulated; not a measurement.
{"formula": "Nb6MoNi", "space_group": "I4/mmm", "property": "relaxed structure and formation energy", "method": {"name": "r²SCAN", "program": "dft", "known_error": "On alloys and other crystals with few anions or none in our tests, it missed measured formation enthalpies by 0.05 eV per atom and volumes by 1.5% on average. Its competing phases and elements may have used any of our builds. Put on one zero, their energies agreed within 0.13 meV per atom in nine of ten, but about one magnetic run in fifty ended in another state."}, "notes": ["A learned potential took the relaxation's first steps, and DFT finished it. No distortion of lower symmetry was looked for, except any that an order of spins or orbitals brings, so the crystal may be unstable against one.", "The hull is built from a list of measured and predicted phases of these elements, in the same method. Most of those were relaxed by a learned potential and then loosely by DFT, which in a few left the potential's cell as it was.", "In our tests the cohesive energies of 22 transition metals missed by 0.4 eV per atom on average, and a compound carries its elements' errors in proportion.", "The states at the Fermi level are averaged over about 0.1 eV.", "A label such as Nb1 counts that element's sites, in the structure's order.", "The formation energy is relative to bcc Nb, bcc Mo and ferromagnetic fcc Ni.", "Our list of phases has no other structure of this formula, so none was compared."], "structure": {"cell": {"a": 4.55, "c": 13.017}, "sites": [["Nb", "4e", 0, 0, 0.2482], ["Nb", "8g", 0, 0.5, 0.1204], ["Mo", "2a", 0, 0, 0], ["Ni", "2b", 0, 0, 0.5]], "relaxed_in": "r²SCAN", "before_relaxation": {"source": "a calculated one from the Alexandria database", "space_group": "I4/mmm", "cell": {"a": 4.581, "c": 13.094}, "sites": [["Nb", "4e", 0, 0, 0.2481], ["Nb", "8g", 0, 0.5, 0.1205], ["Mo", "2a", 0, 0, 0], ["Ni", "2b", 0, 0, 0.5]]}}, "values": {"formation_energy_eV_per_atom": -0.023, "energy_above_hull_meV_per_atom": 78, "cohesive_energy_eV_per_atom": 6.13, "band_gap_eV": 0.0, "states_at_fermi_level_per_eV_per_atom": 0.69, "unenhanced_sommerfeld_coefficient_mJ_per_K2_per_mol_of_atoms": 1.64, "density_g_per_cm3": 8.78, "volume_Å3_per_atom": 16.84, "magnetic_order": "none", "dimensions_of_bonding": 3, "is_polar": false, "nearest_neighbours_Å": {"Nb–Mo": 2.76, "Nb–Ni": 2.76, "Nb–Nb": 2.82}, "neighbours": {"Nb1": "12 Nb (4 at 2.82, 4 at 2.85 and 4 at 3.22 Å), 1 Mo at 3.23 Å and 1 Ni at 3.28 Å", "Nb2": "2 Mo at 2.76 Å, 2 Ni at 2.76 Å and 10 Nb at 2.82 to 3.37 Å", "Mo": "10 Nb (8 at 2.76 and 2 at 3.23 Å) and 4 Ni at 3.22 Å", "Ni": "10 Nb (8 at 2.76 and 2 at 3.28 Å) and 4 Mo at 3.22 Å"}, "lowest_mixture_of_other_formulas": [{"formula": "Nb2Mo", "space_group": "I4/mmm", "share_of_atoms": 0.375, "formation_energy_eV_per_atom": -0.1, "structure_is_from": "Alexandria"}, {"formula": "Nb2Ni", "space_group": "I4/mcm", "share_of_atoms": 0.375, "formation_energy_eV_per_atom": -0.169, "structure_is_by_analogy": true}, {"formula": "Nb", "share_of_atoms": 0.25}], "energy_above_that_mixture_meV_per_atom": 78}, "notes_on_the_results": {"notes": ["No lower state came from starting with parallel or opposed spins."]}, "run_times": {"relaxation_and_ground_state": ["The learned potential PET-OMat, first guess at the structure, which DFT may not use (8 atoms): 10 s on 4 vCPUs (AMD EPYC).", "r²SCAN single point, 9 runs: from 7 s (8 atoms, 243 k-points, light settings) to 31 s (16 atoms, 128 k-points, spin-polarised, light settings) on 4 vCPUs (AMD EPYC), summing to 2.0 min.", "r²SCAN single point, 2 runs (16 atoms, spin-polarised, light settings): 15 s (128 k-points) and 20 s (144 k-points) on 16 vCPUs (AMD EPYC).", "r²SCAN relaxation (8 atoms, 256 k-points, 6 steps): 17 s on 4 vCPUs (AMD EPYC).", "r²SCAN single point with band energies (8 atoms, 400 k-points, bands at 153 k-points): 23 s on 4 vCPUs (AMD EPYC).", "Together these used 21 vCPU-minutes."]}}